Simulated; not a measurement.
{"material": "amorphous Si₉₃Ca₇ oxynitride with 51% N", "nominal_atomic_percent": {"Ca": 2.76, "N": 30.9, "O": 29.69, "Si": 36.65}, "how_its_cells_were_made": "The learned potential PET-MAD-S 1.6 cooled 6 melts of about 102 atoms (starting temperature 3900 to 4200 K) at 86 to 92 K/ps, with its pressure corrected to DFT's, to 45% of their starting temperature, and then to 300 K in a few ps. VASP, in r²SCAN+rVV10 without spin, then relaxed each glass's atoms and volume at 0 K. Springs kept the hot anions from pairing. So fast a quench leaves more disorder than a real glass has, and the composition may really crystallise or unmix.", "cell": "Number 1 of 6. One cell's values scatter about the glass's.", "atoms_in_the_cell": {"Ca": 3, "N": 32, "O": 31, "Si": 38}, "structure": {"method": "A learned potential's quench, last relaxed in r²SCAN+rVV10 by our DFT code.", "cubic_cell_side_angstrom": 11.095, "positions_angstrom": {"Ca": [[5.98, 3.2, 0.19], [9.02, 1.19, 2.47], [1.6, 3.34, 8.44]], "N": [[5.74, 8.51, 9.21], [6.05, 4.61, 3.58], [3.6, 9.82, 7.93], [5.58, 5.66, 9.16], [6.21, 9.11, 3.55], [3.56, 4.36, 8.46], [4.69, 8.23, 1.64], [5.91, 4.51, 6.64], [0.87, 10.32, 0.24], [3.84, 4.4, 4.77], [2.27, 8.18, 1.31], [10.08, 2.15, 8.75], [5.39, 0.22, 9.75], [10.29, 8.13, 2.12], [5.66, 0.5, 7.08], [10.32, 5.68, 3.36], [6.06, 2.4, 4.73], [8.85, 10.05, 3.37], [9.65, 6.48, 0.42], [8.3, 5.83, 5.43], [1.84, 2.78, 6.05], [10.5, 10.32, 8.76], [10.02, 7.97, 6.65], [3.26, 6.15, 10.81], [2.12, 3.62, 11.03], [7.54, 6.73, 7.6], [4.37, 0.09, 5.05], [2.73, 10.67, 2.56], [8.6, 3.36, 3.79], [4.14, 1.68, 0.66], [9.56, 0.71, 0.06], [3.65, 9.98, 10.76]], "O": [[1.53, 4.3, 3.77], [1.17, 8.57, 7.15], [0.01, 10.85, 2.72], [7.21, 0.09, 4.96], [8.25, 3.87, 7.45], [5.88, 10.55, 1.22], [1.78, 0.16, 5.14], [5.1, 8.87, 6.04], [0.8, 5.6, 9.93], [3.26, 7.03, 8.13], [10.43, 7.59, 9.17], [9.68, 5.06, 9.08], [10.68, 0.83, 6.33], [8.27, 3.1, 10.14], [7.76, 0.93, 8.89], [1.07, 6.57, 5.29], [3.45, 8.66, 3.99], [5.81, 2.75, 8.79], [3.78, 5.81, 2.26], [9.38, 9.19, 10.87], [2.96, 2.04, 3.68], [1.38, 1.6, 1.45], [0.24, 8.93, 4.47], [1.79, 8.55, 9.57], [1.0, 5.79, 1.39], [6.96, 2.39, 1.96], [5.04, 6.77, 4.49], [1.34, 1.01, 7.9], [7.48, 8.24, 1.24], [10.55, 4.46, 5.46], [7.77, 8.66, 5.58]], "Si": [[2.64, 2.33, 0.75], [6.31, 7.12, 8.68], [3.61, 7.02, 1.13], [7.58, 9.73, 4.36], [0.46, 5.26, 4.47], [6.17, 1.11, 8.57], [5.89, 0.89, 5.39], [4.69, 9.79, 9.36], [4.72, 0.15, 0.24], [1.21, 1.26, 6.19], [2.53, 3.34, 4.64], [9.07, 8.09, 0.9], [1.8, 5.22, 0.08], [4.6, 5.48, 3.62], [10.36, 9.44, 3.23], [4.55, 10.32, 6.58], [3.02, 0.45, 4.09], [8.44, 7.38, 6.24], [3.27, 9.05, 2.43], [2.57, 8.49, 8.15], [10.67, 6.45, 1.88], [10.37, 10.44, 10.6], [3.81, 5.87, 9.19], [1.25, 0.02, 1.73], [7.49, 5.15, 6.78], [5.42, 3.9, 5.12], [5.19, 4.18, 8.17], [5.0, 8.36, 4.5], [7.0, 3.18, 3.37], [2.14, 9.22, 11.01], [10.78, 0.77, 7.96], [9.12, 3.61, 8.77], [0.35, 7.95, 5.71], [10.38, 6.2, 9.99], [9.24, 4.74, 4.42], [6.17, 9.04, 1.84], [10.64, 8.72, 8.07], [8.87, 1.54, 9.92]]}}, "density": {"method": "The volume that VASP's r²SCAN+rVV10 gave after the learned potential's quench.", "known_error": "It was 4% from the measured density (root mean square) in 45 oxide glasses and dense films.", "g_per_cm3": 2.59}, "thermal_conductivity": {"method": "Calculated by the harmonic theory of Allen and Feldman, in r²SCAN+rVV10 without spin, by our plane-wave PAW DFT code. That relaxed the cell's atoms again at its volume, to 0.003 eV/Å, and found its force constants by perturbation theory, at 500 eV and Γ. They were interpolated to 4×4×4 wavevectors, with the long-ranged forces of the Born charges. A mode's diffusivity sums its couplings to the others by the heat flux, and we gave that sum's delta function a Gaussian's standard deviation of 1.6 meV, which is four spacings of the lower half of the modes. The modes have Bose–Einstein statistics, and the structure is frozen at every temperature. Anharmonicity, the long free paths of sound waves, any electrons' heat and a film's interfaces are left out.", "known_error": "It usually reads low, and it failed its check on films. For about 55 bulk oxide glasses at room temperature, it gave a median 0.8 of the measured value, and 0.65 to 1.1 for eight in ten. About a quarter of those were measured as diffusivities, which we multiplied by our own heat capacities. For 19 oxide and nitride films the median was 0.8 too, but that range was 0.5 to 1.6, and it predicted the changes between one laboratory's films no better than assuming none. In–Zn and In–Ga–Zn oxides read 0.45 to 0.75, and no oxide of Hf or Zr could be checked. Other temperatures are nearly unchecked, and the cold values can be much lower still, as Si₃N₄'s was at 100 K.", "at_300_k_w_per_m_k": 1.03, "along_x_y_and_z_at_300_k_w_per_m_k": [0.958, 1.21, 0.924], "by_temperature_w_per_m_k": {"100 K": 0.445, "150 K": 0.664, "200 K": 0.823, "250 K": 0.94, "300 K": 1.03, "400 K": 1.15, "500 K": 1.23, "600 K": 1.28}}, "dielectric_response": {"method": "Perturbation theory in r²SCAN+rVV10 by our DFT code, on a shifted 2×2×2 mesh, with the ions' part from the harmonic modes at Γ. One soft mode can dominate that part in a cell.", "known_error": "These weren't themselves checked against measurements. In 356 oxide cells both constants were a median 2% above those of a method in VASP, whose static constant erred by about 25% against measured oxides. That one was 1.6 to 1.8 times too high for five of nine films with much La or Zr, and only 0.4 to 0.6 of the four highest measured constants, those of Nb₂O₅, SrTa₂O₆, LaLuO₃ and a bismuth borate.", "electronic_dielectric_constant": 3.01, "static_dielectric_constant": 6.15, "mean_born_charges_e": {"Ca": 2.46, "N": -2.17, "O": -1.85, "Si": 3.14}}, "run_times": ["r²SCAN+rVV10 relaxation, perturbation theory with a field and Allen–Feldman sums in our DFT code (104 atoms): 430 s on 16 vCPUs (AMD EPYC)."]}